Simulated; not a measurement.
{"formula": "Lu5Sn3O", "space_group": "P6_3/mcm", "property": "relaxed structure and formation energy", "method": {"name": "r²SCAN", "program": "dft", "known_error": "On alloys and other crystals with few anions or none in our tests, it missed measured formation enthalpies by 0.05 eV per atom and volumes by 1.5% on average. Its competing phases and elements may have used any of our builds. Put on one zero, their energies agreed within 0.13 meV per atom in nine of ten, but about one magnetic run in fifty ended in another state."}, "notes": ["A learned potential took the relaxation's first steps, and DFT finished it. No distortion of lower symmetry was looked for, except any that an order of spins or orbitals brings, so the crystal may be unstable against one.", "The values with spin–orbit coupling rest on a further run, with no atom moved. All the others leave it out.", "The hull is built from a list of measured and predicted phases of these elements, in the same method. Most of those were relaxed by a learned potential and then loosely by DFT, which in a few left the potential's cell as it was.", "The states at the Fermi level are averaged over about 0.1 eV.", "A label such as Lu1 counts that element's sites, in the structure's order.", "The formation energy is relative to hcp Lu (ferromagnetic in r²SCAN, unlike the real metal; the moments lower that metal by about 25 meV per Lu atom), grey Sn and O₂ molecules."], "values": {"formation_energy_eV_per_atom": -1.298, "energy_above_hull_meV_per_atom": 26, "cohesive_energy_eV_per_atom": 5.11, "band_gap_eV": 0.0, "states_at_fermi_level_per_eV_per_atom": 0.31, "unenhanced_sommerfeld_coefficient_mJ_per_K2_per_mol_of_atoms": 0.72, "density_g_per_cm3": 10.29, "volume_Å3_per_atom": 22.36, "magnetic_order": "none", "formation_energy_with_spin_orbit_eV_per_atom": -1.299, "band_gap_with_spin_orbit_eV": 0.0, "states_at_fermi_level_with_spin_orbit_per_eV_per_atom": 0.31, "dimensions_of_bonding": 3, "is_polar": false, "nearest_neighbours_Å": {"Lu–O": 2.49, "Lu–Sn": 2.99}, "neighbours": {"Lu1": "6 Sn at 3.07 Å and 2 Lu at 3.10 Å", "Lu2": "2 O at 2.49 Å (77° apart), 5 Sn (2 at 2.99, 1 at 3.27 and 2 at 3.44 Å) and 2 Lu at 3.37 Å", "Sn": "9 Lu at 2.99 to 3.44 Å and 2 Sn at 3.57 Å", "O": "6 Lu at 2.49 Å [OLu₆ octahedron, angles 85 to 95°]"}, "lowest_mixture_of_other_formulas": [{"formula": "Lu4Sn3", "space_group": "I-43d", "share_of_atoms": 0.518, "formation_energy_eV_per_atom": -0.732, "structure_is_by_analogy": true}, {"formula": "Lu5Sn3", "space_group": "P6_3/mcm", "share_of_atoms": 0.296, "formation_energy_eV_per_atom": -0.742, "structure_is_from": "the Materials Project"}, {"formula": "Lu2O3", "space_group": "Ia-3", "share_of_atoms": 0.185, "formation_energy_eV_per_atom": -3.86, "structure_is_from": "the Materials Project"}], "energy_above_that_mixture_meV_per_atom": 16}, "structure": {"cell": {"a": 8.658, "c": 6.198}, "sites": [["Lu", "4d", "1/3", "2/3", 0], ["Lu", "6g", 0.2245, 0, 0.25], ["Sn", "6g", 0.6023, 0, 0.25], ["O", "2b", 0, 0, 0]], "relaxed_in": "r²SCAN", "before_relaxation": {"source": "a guess, made by putting other elements into a known structure and scaling its cell", "space_group": "P6_3/mcm", "cell": {"a": 8.426, "c": 6.323}, "sites": [["Lu", "4d", "1/3", "2/3", 0], ["Lu", "6g", 0.2291, 0, 0.25], ["Sn", "6g", 0.6022, 0, 0.25], ["O", "2b", 0, 0, 0]]}}, "notes_on_the_results": {"notes": ["The crystal lies 26 meV per atom above another structure of this formula, one built by analogy with a form of Ce₅Pb₃O, in space group I4/mcm. That structure has a formation energy of −1.324 eV per atom and 23.8 Å³ per atom, and is listed with 18 atoms in its primitive cell. On its own mesh of k-points, that structure's gap is zero in r²SCAN (a full calculation may find another magnetic order).", "No lower state came from starting with parallel or opposed spins."]}, "run_times": {"relaxation_and_ground_state": ["The learned potential PET-MAD, first guess at the structure, which DFT may not use (18 atoms): 14 s on 4 vCPUs (AMD EPYC).", "r²SCAN single point, 7 runs (18 atoms): from 22 s (96 k-points, light settings) to 78 s (96 k-points, spin-polarised, light settings) on 4 vCPUs (Intel Xeon), summing to 6.8 min.", "r²SCAN single point, 4 runs: from 18 s (18 atoms, 96 k-points, spin-polarised, light settings) to 53 s (36 atoms, 48 k-points, spin-polarised, light settings) on 16 vCPUs (Intel Xeon), summing to 2.2 min.", "r²SCAN relaxation (18 atoms, 150 k-points, 5 steps): 11 s on 16 vCPUs (AMD EPYC).", "r²SCAN single point with band energies (18 atoms, 175 k-points, bands at 78 k-points): 13 s on 16 vCPUs (AMD EPYC).", "r²SCAN single point with density of states (18 atoms, 80 k-points, 640-point k-mesh for the density of states): 21 s on 16 vCPUs (Intel Xeon).", "r²SCAN+SOC single point with density of states (18 atoms, 80 k-points, 640-point k-mesh for the density of states): 2.2 min on 16 vCPUs (Intel Xeon).", "Together these used 1.8 vCPU-hours."]}}